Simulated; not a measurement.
{"formula": "K2SiS4", "space_group": "C2/m", "property": "electric field gradients and quadrupole couplings", "method": {"name": "r²SCAN+rVV10", "program": "dft", "known_error": "In our tests on 74 crystals, 83 quadrupole couplings of various elements lay typically 10% from the measured ones, and within 25% four times in five, though small ones can be far off."}, "notes": ["The gradients are for atoms at rest. Vzz is the tensor's principal value of largest size. A coupling is the size of eQVzz/h, for the isotope's tabulated quadrupole moment Q (Stone, IAEA, INDC(NDS)-0833, 2021). A site's number counts its element's sites in the structure's order.", "The remaining notes are on the crystal's structure and ground state.", "The gap in r²SCAN+rVV10 is typically 20 to 30% too narrow, by our tests."], "caution": "Some of these results are doubtful; see the notes after them.", "values": {"sites": {"K1": {"Vzz_1e21_V_per_m2": -0.66, "asymmetry": 0.24, "Vzz_axis": "towards a neighbouring S", "isotope": "39K", "quadrupole_coupling_size_MHz": 0.967, "highest_NQR_line_MHz": 0.488}, "K2": {"Vzz_1e21_V_per_m2": 0.24, "asymmetry": 0.94, "Vzz_axis": "at 42° to its shortest bond (to S)", "isotope": "39K", "quadrupole_coupling_size_MHz": 0.357, "highest_NQR_line_MHz": 0.203}, "Si": {"Vzz_1e21_V_per_m2": -4.1, "asymmetry": 0.3}, "S1": {"Vzz_1e21_V_per_m2": 10.4, "asymmetry": 0.22, "isotope": "33S", "quadrupole_coupling_size_MHz": 17.4, "highest_NQR_line_MHz": 8.78}, "S2": {"Vzz_1e21_V_per_m2": 11.5, "asymmetry": 0.02, "isotope": "33S", "quadrupole_coupling_size_MHz": 19.4, "highest_NQR_line_MHz": 9.68}, "S3": {"Vzz_1e21_V_per_m2": 24.2, "asymmetry": 0.68, "isotope": "33S", "quadrupole_coupling_size_MHz": 40.6, "highest_NQR_line_MHz": 21.8}}}, "structure": {"cell": {"a": 13.649, "b": 6.936, "c": 9.084, "beta": 122.44}, "sites": [["K", "4i", 0.089, 0, 0.3506], ["K", "4i", 0.3413, 0, 0.2079], ["Si", "4i", 0.3383, 0, 0.7856], ["S", "4i", 0.1749, 0, 0.7475], ["S", "4i", 0.3741, 0, 0.5928], ["S", "8j", 0.0879, 0.2522, 0.0401]], "relaxed_in": "r²SCAN+rVV10", "starting_structure": "a guess, made by putting other elements into another crystal's structure, and relaxing or resizing it with learned potentials"}, "ground_state": {"method": "r²SCAN+rVV10", "program": "dft", "energy_above_hull_meV_per_atom": 2, "magnetic_order": "none"}, "notes_on_the_results": {"notes": ["Where the asymmetry is near 1, Vzz's sign and axis say little."]}, "run_times": {"this_property": ["r²SCAN+rVV10 single point with electric field gradients (14 atoms, 108 k-points): 9 s on 16 vCPUs (Intel Xeon)."]}}